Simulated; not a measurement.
{"formula": "SrAu2Ga2Sn", "space_group": "P-3m1", "property": "plasma frequency and Fermi velocity", "method": {"name": "r²SCAN", "program": "The DFT code and BoltzTraP2 26.3.1", "known_error": "In our tests on 28 metals, its plasma frequencies missed the measured ones by 13% in the median and were mostly too high, most of all in the magnets Fe and FeSn, at 1.7 and 2.6 times the measured."}, "notes": ["BoltzTraP2 interpolated the bands from 3649 irreducible k-points. The sums over the Fermi surface are at 300 K, without spin–orbit coupling. The plasma frequency is Drude's, unscreened. All electrons are taken to have one mean free path λ, which isn't calculated. Correlations that make electrons heavier are left out.", "The remaining notes are on the crystal's structure and ground state.", "r²SCAN puts grey tin, the reference for Sn, about 0.1 eV per atom too far below white tin, the metal (against the real difference in Mehl et al., arXiv:2010.07168). So a metal's formation energy can be about 0.1 eV too high for each Sn atom, as our fit to measured intermetallics also finds, with a wide scatter. That changes its energy above the hull only where elemental Sn is a competing phase."], "values": {"plasma_frequency_eV": 6.32, "rms_fermi_velocity_1e5_m_per_s": 9.63, "resistivity_times_mean_free_path_1e-16_ohm_m2": 12.5, "lowest_plasma_frequency_eV": 3.32, "highest_plasma_frequency_eV": 7.38, "resistivity_times_mean_free_path_along_best_axis_1e-16_ohm_m2": 9.42, "resistivity_times_mean_free_path_along_worst_axis_1e-16_ohm_m2": 34.8}, "structure": {"cell": {"a": 4.5, "c": 7.745}, "sites": [["Sr", "1a", 0, 0, 0], ["Au", "2d", "1/3", "2/3", 0.2911], ["Ga", "2d", "1/3", "2/3", 0.7346], ["Sn", "1b", 0, 0, 0.5]], "relaxed_in": "r²SCAN", "starting_structure": "a calculated one from the Alexandria database"}, "ground_state": {"method": "r²SCAN", "program": "dft", "energy_above_hull_meV_per_atom": 112, "magnetic_order": "none"}, "notes_on_the_results": {"notes": ["The plasma frequency is 7.38 eV in the ab plane and 3.32 along c, with a root mean square of 6.32. On their own k-mesh, these sums have 0.37 states per eV and atom at the Fermi level.", "The resistivity times λ is 9.42 × 10⁻¹⁶ Ω m² in the ab plane and 34.8 along c, with a harmonic mean of 12.5."]}, "run_times": {"this_property": ["r²SCAN single point with band energies, 2 runs (6 atoms, 375 k-points): 9 s (bands at 76 k-points) and 13 s (bands at 202 k-points) on 4 vCPUs (AMD EPYC).", "r²SCAN single point with band energies, 8 runs (6 atoms, 375 k-points): from 5 s (bands at 415 k-points) to 21 s (bands at 1,825 k-points) on 16 vCPUs (AMD EPYC), summing to 87 s.", "BoltzTraP2, band interpolation and Boltzmann transport, 4 runs (6 atoms, 6 bands): from 10 s (76 irreducible k-points) to 15 s (1,325 irreducible k-points) on 4 vCPUs (Intel Xeon), summing to 46 s.", "BoltzTraP2, band interpolation and Boltzmann transport (6 atoms, 6 bands, 3,649 irreducible k-points): 58 s on 32 vCPUs (Intel Xeon).", "Together these used 59 vCPU-minutes."]}}